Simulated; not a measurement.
{"formula": "La12Ni6In", "space_group": "Im-3", "property": "orbital make-up of the electronic states", "method": {"name": "r²SCAN, with Löwdin's projections of the states", "program": "our DFT code", "known_error": "In our tests on 61 crystals, our DFT code and VASP agreed within 0.05 eV on a centre and 1 point on a share nine times in ten, but another choice of orbitals often changes a share by 10 to 60% of itself, and typically moves a centre by 0.1 eV, or by 0.3 for an early metal's d and 0.7 for a metal's p."}, "notes": ["Our DFT code projects the states on free atoms' orbitals, made orthogonal by Löwdin's method, and our own script averages over energy, so counts and shares are approximate.", "A shell's centre is the mean energy of the middle 80% of its filled states, over all its element's atoms, and its marks are the means around their 10% and 90% points. Its count includes its share of the bonds, so a formally empty shell has one too.", "Energies are from the Fermi level, and states are counted down to −12 eV, or −17 for La 5d, In 5s and In 5p. A shell may have gaps between its marks, so its centre is a mean and needn't be a level. Weight in a distant band can pull a mark far out, and the centre too.", "Densities of states are of both spins, and are converged to about 5%, except beside narrow peaks and in dips. Those at the Fermi level are averaged over about 0.1 eV, so beside a steep edge they take in its tail.", "The rest of the states lies in shells that aren't named, such as most elements' outer s, or in no orbital, as between the atoms. Most metals' empty p shells aren't projected on, so their neighbours' counts and shares take in part of that weight.", "The d shell of La is wide enough to take in part of the neighbours' states, so its weight in the filled states and at the Fermi level can be too high.", "The f shell of La is empty in the free atom, so its count is mixed in from other states, and its weight in the filled states and at the Fermi level depends much on the projection.", "These states are calculated without spin–orbit coupling, which would split In 5p."], "structure": {"cell": {"a": 10.226}, "sites": [["La", "24g", 0, 0.182, 0.3116], ["Ni", "12e", 0.1251, 0, 0.5], ["In", "2a", 0, 0, 0]], "relaxed_in": "r²SCAN", "starting_structure": "a calculated one from the Alexandria database"}, "values": {"filled_shells": {"La 5d": {"electrons_per_atom": 2.3, "centre_eV": -1.6, "lower_mark_eV": -3.2, "upper_mark_eV": -0.3}, "La 4f": {"electrons_per_atom": 0.2, "centre_eV": -1.45, "lower_mark_eV": -2.7, "upper_mark_eV": -0.2}, "Ni 3d": {"electrons_per_atom": 8.8, "centre_eV": -2.14, "lower_mark_eV": -2.7, "upper_mark_eV": -1.4}, "In 5s": {"electrons_per_atom": 1.3, "centre_eV": -5.37, "lower_mark_eV": -5.6, "upper_mark_eV": -3.5}, "In 5p": {"electrons_per_atom": 2.2, "centre_eV": -1.25, "lower_mark_eV": -2.4, "upper_mark_eV": -0.5}}, "states_at_the_fermi_level_per_eV_per_atom": 0.98, "mean_states_per_eV_per_atom_in_ranges_from_the_fermi_level": {"−1.5 to 0 eV": 0.9, "−0.3 to 0 eV": 0.63, "0 to 0.3 eV": 1.15, "0 to 1.5 eV": 1.3}, "shares_at_the_fermi_level_percent": {"La 5d": 67, "Ni 3d": 8, "La 4f": 7, "In 5p": 2, "the rest": 16}, "states_at_the_fermi_level_per_eV_per_atom_of_its_element": {"La 5d": 1.03, "La 4f": 0.11, "Ni 3d": 0.26, "In 5s": 0.045, "In 5p": 0.36}}, "ground_state": {"method": "r²SCAN", "program": "our DFT code", "energy_above_hull_meV_per_atom": 0, "magnetic_order": "none"}, "notes_on_the_results": {"notes": ["Within 1.5 eV of the Fermi level the density of states, per eV and atom and averaged over about 0.1 eV, is highest (1.76) at the upper end of that range. Within 1.5 eV of the Fermi level it is lowest (0.49) at −0.25 eV."]}, "run_times": {"this_property": ["Our DFT code, r²SCAN single point with density of states (19 atoms, 5×5×5 k-mesh, 9×9×9 k-mesh for the density of states): 65 s on 16 vCPUs (Intel Xeon)."]}}